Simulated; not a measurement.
{"formula": "K2SrThSe4", "space_group": "P2/m", "property": "relaxed structure and formation energy", "method": {"name": "r²SCAN+rVV10", "program": "our DFT code"}, "notes": ["A learned potential took the relaxation's first steps, and DFT finished it. No distortion of lower symmetry was looked for, except any that an order of spins or orbitals brings, so the crystal may be unstable against one.", "The values with spin–orbit coupling rest on a further run, with no atom moved. All the others leave it out. In our tests on ThN and ThTe, the coupling raised the formation energy by 0.01 eV per atom in our DFT code, but by 0.06 and 0.03 in VASP.", "The hull is built from a list of measured and predicted phases of these elements, in the same method. Most of those were relaxed by a learned potential and then loosely by DFT, which in a few left the potential's cell as it was.", "In our tests the cohesive energies of Th to Cm missed by up to 1 eV per atom.", "A label such as K1 counts that element's sites, in the structure's order.", "The formation energy is relative to bcc K, fcc Sr (ferromagnetic in r²SCAN+rVV10, unlike the real metal; the moments lower that metal by about 8 meV per Sr atom), fcc Th and trigonal Se.", "Our list of phases has no other structure of this formula, so none was compared.", "Thorium has no stable isotope, so this crystal is radioactive.", "The gap in r²SCAN+rVV10 is typically 20 to 30% too narrow, by our tests."], "structure": {"cell": {"a": 7.622, "b": 4.398, "c": 7.946, "beta": 108.4}, "sites": [["K", "1a", 0, 0, 0], ["K", "1e", 0.5, 0.5, 0], ["Sr", "1f", 0, 0.5, 0.5], ["Th", "1g", 0.5, 0, 0.5], ["Se", "2m", 0.2583, 0, 0.7158], ["Se", "2n", 0.2768, 0.5, 0.2862]], "relaxed_in": "r²SCAN+rVV10", "before_relaxation": {"source": "a calculated one from the Alexandria database", "space_group": "P2/m", "cell": {"a": 7.702, "b": 4.436, "c": 8.084, "beta": 108.24}, "sites": [["K", "1a", 0, 0, 0], ["K", "1e", 0.5, 0.5, 0], ["Sr", "1f", 0, 0.5, 0.5], ["Th", "1g", 0.5, 0, 0.5], ["Se", "2m", 0.2586, 0, 0.7124], ["Se", "2n", 0.2797, 0.5, 0.2901]]}}, "values": {"formation_energy_eV_per_atom": -1.976, "energy_above_hull_meV_per_atom": 10, "cohesive_energy_eV_per_atom": 4.59, "band_gap_eV": 2.35, "gap_is_direct": true, "least_direct_gap_eV": 2.35, "density_g_per_cm3": 4.69, "volume_Å3_per_atom": 31.59, "magnetic_order": "none", "formation_energy_with_spin_orbit_eV_per_atom": -1.975, "band_gap_with_spin_orbit_eV": 2.28, "least_direct_gap_with_spin_orbit_eV": 2.28, "dimensions_of_bonding": 3, "is_polar": false, "nearest_neighbours_Å": {"Th–Se": 2.89, "Sr–Se": 3.09, "K–Se": 3.24}, "neighbours": {"K1": "6 Se (4 at 3.38 and 2 at 3.43 Å) [KSe₆ octahedron, angles 81 to 99°]", "K2": "6 Se (2 at 3.24 and 4 at 3.27 Å) [KSe₆ octahedron, angles 80 to 100°]", "Sr": "6 Se (4 at 3.09 and 2 at 3.10 Å) [SrSe₆ octahedron, angles 83 to 97°]", "Th": "6 Se (2 at 2.89 and 4 at 2.96 Å) [ThSe₆ octahedron, angles 84 to 96°]", "Se1": "1 Th at 2.89 Å, 2 Sr at 3.09 Å and 3 K (2 at 3.27 and 1 at 3.43 Å)", "Se2": "2 Th at 2.96 Å, 1 Sr at 3.10 Å and 3 K (1 at 3.24 and 2 at 3.38 Å)"}, "lowest_mixture_of_other_formulas": [{"formula": "K2ThSe3", "space_group": "C2/m", "share_of_atoms": 0.75, "formation_energy_eV_per_atom": -1.852, "structure_is_from": "Alexandria"}, {"formula": "SrSe", "space_group": "Fm-3m", "share_of_atoms": 0.25, "formation_energy_eV_per_atom": -2.388, "structure_is_from": "the Materials Project"}], "energy_above_that_mixture_meV_per_atom": 10}, "notes_on_the_results": {"notes": ["Through its 6 Se, Sr shares edges with 2 Sr and 4 Th. Through its 6 Se, Th shares edges with 4 Sr and 2 Th. That count leaves out K.", "No moments survive from a start with parallel spins.", "The band gap is direct, at Γ."], "on_the_method": {"known_error": "On compounds with a large volume per atom in our tests, it missed measured formation enthalpies by 0.06 eV per atom and volumes by 1.7% on average. Its competing phases and elements may have used any of our builds. Put on one zero, their energies agreed within 0.13 meV per atom in nine of ten, but about one magnetic run in fifty ended in another state."}}, "run_times": {"relaxation_and_ground_state": ["The learned potential PET-MAD, first guess at the structure, which DFT may not use (8 atoms): 10 s on 4 vCPUs (AMD EPYC).", "Our DFT code, r²SCAN+rVV10 single point, 3 runs (8 atoms): from 6 s (32 k-points) to 14 s (144 k-points) on 4 vCPUs, summing to 28 s.", "Our DFT code, r²SCAN+rVV10 relaxation (8 atoms, 36 k-points, 5 steps): 10 s on 4 vCPUs (AMD EPYC).", "Our DFT code, r²SCAN+rVV10 single point with band energies (8 atoms, 36 k-points, bands at 108 k-points): 7 s on 16 vCPUs (Intel Xeon).", "Our DFT code, r²SCAN+rVV10 single point with band energies (8 atoms, 36 k-points, bands at 21 k-points): 8 s on 4 vCPUs (Intel Xeon).", "Our DFT code, r²SCAN+rVV10+SOC single point with band energies (8 atoms, 32 k-points, bands at 11 k-points): 10 s on 16 vCPUs (Intel Xeon).", "Together these used 8.3 vCPU-minutes."]}}